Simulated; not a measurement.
{"formula": "NbCr2Ni9", "space_group": "P4/mmm", "property": "plasma frequency and Fermi velocity", "method": {"name": "r²SCAN", "program": "The DFT code and BoltzTraP2 26.3.1", "known_error": "In our tests on 28 metals, its plasma frequencies missed the measured ones by 13% in the median and were mostly too high, most of all in the magnets Fe and FeSn, at 1.7 and 2.6 times the measured."}, "notes": ["BoltzTraP2 interpolated the bands from 945 irreducible k-points. The sums over the Fermi surface are at 300 K, without spin–orbit coupling. The plasma frequency is Drude's, unscreened. All electrons are taken to have one mean free path λ, which isn't calculated. Correlations that make electrons heavier are left out.", "These are the figures of the magnetic order that is given, and can change much with that order.", "The remaining notes are on the crystal's structure and ground state.", "r²SCAN puts the magnetic metals Cr, Fe and Co too low in energy beside many of their compounds, so one that has been made can seem unstable, most of all where that element is among its competing phases.", "r²SCAN can give a metal moments that are too large, or that the real one lacks, and can choose the wrong order."], "structure": {"cell": {"a": 3.582, "c": 10.667}, "sites": [["Nb", "1a", 0, 0, 0], ["Cr", "2g", 0, 0, 0.3401], ["Ni", "1c", 0.5, 0.5, 0], ["Ni", "2e", 0, 0.5, 0.5], ["Ni", "2h", 0.5, 0.5, 0.3347], ["Ni", "4i", 0, 0.5, 0.1698]], "relaxed_in": "r²SCAN", "starting_structure": "a calculated one from the Alexandria database"}, "values": {"plasma_frequency_eV": 3.02, "rms_fermi_velocity_1e5_m_per_s": 2.77, "resistivity_times_mean_free_path_1e-16_ohm_m2": 18.5, "lowest_plasma_frequency_eV": 1.97, "highest_plasma_frequency_eV": 3.42, "resistivity_times_mean_free_path_along_best_axis_1e-16_ohm_m2": 14.3, "resistivity_times_mean_free_path_along_worst_axis_1e-16_ohm_m2": 45.4, "spin_polarisation_of_current_percent": 30}, "ground_state": {"method": "r²SCAN", "program": "dft", "energy_above_hull_meV_per_atom": 25, "magnetic_order": "ferromagnetic"}, "notes_on_the_results": {"notes": ["The plasma frequency is 3.42 eV in the ab plane and 1.97 along c, with a root mean square of 3.02.", "The resistivity times λ is 14.3 × 10⁻¹⁶ Ω m² in the ab plane and 45.4 along c, with a harmonic mean of 18.5.", "The mean plasma frequency is 2.44 eV for the majority spin and 1.78 eV for the minority spin, which add in squares. In these sums the two spins have 0.49 and 0.02 states per eV and atom, with root-mean-square velocities of 2.29 and 7.51 × 10⁵ m/s. With one relaxation time, the current's spin polarisation is 30%, in favour of the majority spin."]}, "run_times": {"this_property": ["r²SCAN single point with band energies, 10 runs (12 atoms, 784 k-points, spin-polarised): from 25 s (bands at 156 k-points) to 44 s (bands at 320 k-points) on 16 vCPUs (AMD EPYC), summing to 5.5 min.", "BoltzTraP2, band interpolation and Boltzmann transport, 4 runs (12 atoms, 26 bands): from 8 s (60 irreducible k-points) to 20 s (945 irreducible k-points) on 4 vCPUs (AMD EPYC), summing to 49 s.", "Together these used 91 vCPU-minutes."]}}